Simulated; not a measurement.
{"formula": "Sc2Mg2Zn15", "space_group": "R-3m", "property": "orbital make-up of the electronic states", "method": {"name": "r²SCAN, with Löwdin's projections of the states", "program": "our DFT code", "known_error": "In our tests on 61 crystals, our DFT code and VASP agreed within 0.05 eV on a centre and 1 point on a share nine times in ten, but another choice of orbitals often changes a share by 10 to 60% of itself, and typically moves a centre by 0.1 eV, or by 0.3 for an early metal's d and 0.7 for a metal's p."}, "notes": ["Our DFT code projects the states on free atoms' orbitals, made orthogonal by Löwdin's method, and our own script averages over energy, so counts and shares are approximate.", "A shell's centre is the mean energy of the middle 80% of its filled states, over all its element's atoms, and its marks are the means around their 10% and 90% points. Its count includes its share of the bonds, so a formally empty shell has one too.", "In our tests against measurement (in arXiv:1505.05245 and arXiv:2007.11150), r²SCAN put the d states of Zn and Cd 1.6 to 3.2 eV too high.", "Energies are from the Fermi level, and states are counted down to −17 eV. A shell may have gaps between its marks, so its centre is a mean and needn't be a level. Weight in a distant band can pull a mark far out, and the centre too.", "Densities of states are of both spins, and are converged to about 5%, except beside narrow peaks and in dips. Those at the Fermi level are averaged over about 0.1 eV, so beside a steep edge they take in its tail.", "The d shell of Sc is wide enough to take in part of the neighbours' states, so its weight in the filled states and at the Fermi level can be too high."], "caution": "Some of these results are doubtful; see the notes after them.", "structure": {"cell": {"a": 8.86, "c": 12.977}, "sites": [["Sc", "6c", 0, 0, 0.3441], ["Mg", "6c", 0, 0, 0.106], ["Zn", "9d", 0.5, 0, 0.5], ["Zn", "18f", 0.3019, 0, 0], ["Zn", "18h", 0.1599, 0.8401, 0.4839]], "relaxed_in": "r²SCAN", "starting_structure": "a calculated one from the Alexandria database"}, "values": {"filled_shells": {"Sc 3d": {"electrons_per_atom": 2.3, "centre_eV": -1.5, "lower_mark_eV": -5.3, "upper_mark_eV": -0.2}, "Zn 3d": {"electrons_per_atom": 10.0, "centre_eV": -7.85, "lower_mark_eV": -8.5, "upper_mark_eV": -7.3}}, "states_at_the_fermi_level_per_eV_per_atom": 0.27, "mean_states_per_eV_per_atom_in_ranges_from_the_fermi_level": {"−1.5 to 0 eV": 0.33, "−0.3 to 0 eV": 0.32, "0 to 0.3 eV": 0.24, "0 to 1.5 eV": 0.31}, "shares_at_the_fermi_level_percent": {"Sc 3d": 38, "Zn 3d": 2, "the rest": 60}, "states_at_the_fermi_level_per_eV_per_atom_of_its_element": {"Sc 3d": 0.97, "Zn 3d": 0.006}}, "ground_state": {"method": "r²SCAN", "program": "our DFT code", "energy_above_hull_meV_per_atom": 38, "magnetic_order": "none"}, "notes_on_the_results": {"notes": ["Within 1.5 eV of the Fermi level the density of states, per eV and atom and averaged over about 0.1 eV, is highest (0.53) at the upper end of that range. Within 1.5 eV of the Fermi level it is lowest (0.20) at +0.55 eV.", "The rest of the states lies in shells that aren't named, such as most elements' outer s, or in no orbital, as between the atoms. At the Fermi level it is so large that the named shells are a poor description. Most metals' empty p shells aren't projected on, so their neighbours' counts and shares take in part of that weight."]}, "run_times": {"this_property": ["Our DFT code, r²SCAN single point with density of states (19 atoms, 6×6×6 k-mesh, 10×10×10 k-mesh for the density of states): 56 s on 16 vCPUs (Intel Xeon)."]}}